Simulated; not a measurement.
{"series": "A molecule breaks one of a surface atom's bonds (the proton's relay: none; the surface: Si(100)-(2×1), with one F on each dimer atom; the site: 1; the bond: to *SiF (a dimer bond); the atom's end groups: F; the atom's bonds to the solid: 3; the strain, in %: 2)", "what_changes": "the etchant", "about": "These values are gathered from the members' own records, and the series may have further members that aren't given here. A pair of members is compared in the methods that have both. The methods disagree on it if two put it in opposite orders, each by more than any stated margin, and it's otherwise too close to tell if one is within that margin. Signs are counted likewise. A percentage is null where the mean size is within the margin. Agreement between methods doesn't show that they're right.", "quantities": [{"quantity": "the reaction energy, in eV", "methods_and_checks": [{"for": ["F₂"], "about": "Plane-wave PAW DFT on slabs in VASP 6.6.1, with no zero-point terms. A learned potential proposed the structures, r²SCAN+rVV10 converged them, and any other method is a single point on those. Where 17 saddles from the same search were set against experiments, mostly for small molecules on silicon and metals, r²SCAN+rVV10's energy from the gas was off by 0.38 eV on average (70% of their mean size), and too low in 16. Against seven measured activation energies of eliminations from silanes, halodisilanes and germanes in the gas, r²SCAN+rVV10 with zero-point terms was off by 0.18 eV on average (8%), and missed our mark on the changes between like reactions (0.28 eV off, or about 100% of their mean size). On those molecules ωB97M-V (7%) and CCSD(T) (5%) met our marks. The highest step of one atom's removal didn't predict the measured activation energies of eight whole etches of Si and SiO₂, and missed our mark. Three of those, all by halogens or their atoms, had a stage for which no path to a stable product was found, and the other five were off by 0.8 eV on average (about 80%). These checks, and any counts of repeated searches, are from calculations in our DFT code, another code. The quickest 26 of 28 steps that were searched afresh in both codes had the same sort of outcome, though in one a search found only a part of the path. Their r²SCAN+rVV10 barriers and other energies differed by a mean 0.018 eV (under 2%), and by at most 0.05 eV but for two reaction energies (0.13 and 0.28 eV), whose searches probably found different products. The other 2 weren't compared. RPBE has no dispersion term, so can put a state that dispersion binds, as it does a large adsorbed molecule, far too high. The methods' agreement is therefore also counted without it."}, {"for": ["HF"], "about": "Plane-wave PAW DFT on slabs in VASP 6.6.1, with no zero-point terms. A learned potential proposed the structures, r²SCAN+rVV10 converged them, and any other method is a single point on those. Where 17 saddles from the same search were set against experiments, mostly for small molecules on silicon and metals, r²SCAN+rVV10's energy from the gas was off by 0.38 eV on average (70% of their mean size), and too low in 16. Against seven measured activation energies of eliminations from silanes, halodisilanes and germanes in the gas, r²SCAN+rVV10 with zero-point terms was off by 0.18 eV on average (8%), and missed our mark on the changes between like reactions (0.28 eV off, or about 100% of their mean size). On those molecules ωB97M-V (7%) and CCSD(T) (5%) met our marks. The highest step of one atom's removal didn't predict the measured activation energies of eight whole etches of Si and SiO₂, and missed our mark. Three of those, all by halogens or their atoms, had a stage for which no path to a stable product was found, and the other five were off by 0.8 eV on average (about 80%). These checks, and any counts of repeated searches, are from calculations in our DFT code, another code. The quickest 26 of 28 steps that were searched afresh in both codes had the same sort of outcome, though in one a search found only a part of the path. Their r²SCAN+rVV10 barriers and other energies differed by a mean 0.018 eV (under 2%), and by at most 0.05 eV but for two reaction energies (0.13 and 0.28 eV), whose searches probably found different products. The other 2 weren't compared. RPBE has no dispersion term, so can put a state that dispersion binds, as it does a large adsorbed molecule, far too high. The methods' agreement is therefore also counted without it. A value “on a cluster” is a hybrid's on the slab, corrected to the named method on a cluster that is cut from it, and so isn't independent of that hybrid's."}], "members": [{"member": "F₂", "note": "Its own record lists a doubt. A search for the etchant's first reaction there has a record of its own.", "r²SCAN+rVV10": -8.64, "HSE06-D3(BJ)": -8.34, "rev-vdW-DF2": -8.09, "RPBE": -7.43}, {"member": "HF", "r²SCAN+rVV10": -1.77, "HSE06-D3(BJ)": -1.5, "rev-vdW-DF2": -1.55, "RPBE": -1.05, "ωB97M-V on a cluster": -1.74}], "agreement": {"margin": 0.03, "all methods but RPBE and ωB97M-V on a cluster": {"on_each_member's_sign": {"agree": 2, "disagree": 0}, "on_each_pair's_order": {"agree": 1, "disagree": 0}}, "all methods": {"on_each_member's_sign": {"agree": 2, "disagree": 0}, "on_each_pair's_order": {"agree": 1, "disagree": 0}}, "HSE06-D3(BJ) against r²SCAN+rVV10": {"on_each_member's_sign": {"agree": 2, "disagree": 0}, "on_each_pair's_order": {"agree": 1, "disagree": 0}, "mean_difference": 0.285, "mean_absolute_difference_as_percent_of_the_mean_size": 5.5, "mean_absolute_difference_in_changes_between_members_as_percent_of_their_mean_size": 0.4}, "rev-vdW-DF2 against r²SCAN+rVV10": {"on_each_member's_sign": {"agree": 2, "disagree": 0}, "on_each_pair's_order": {"agree": 1, "disagree": 0}, "mean_difference": 0.385, "mean_absolute_difference_as_percent_of_the_mean_size": 7.4, "mean_absolute_difference_in_changes_between_members_as_percent_of_their_mean_size": 4.8}, "RPBE against r²SCAN+rVV10": {"on_each_member's_sign": {"agree": 2, "disagree": 0}, "on_each_pair's_order": {"agree": 1, "disagree": 0}, "mean_difference": 0.965, "mean_absolute_difference_as_percent_of_the_mean_size": 18.5, "mean_absolute_difference_in_changes_between_members_as_percent_of_their_mean_size": 7.1}}}]}